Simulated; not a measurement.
{"formula": "FeVO4", "space_group": "P2/c", "property": "refractive index and optical absorption", "method": {"name": "r²SCAN+U by independent particles, moved to HSE06's gap, without excitons, local fields, phonons or spin–orbit coupling", "program": "dft", "known_error": "We have no test on magnets, and in our tests on 54 other crystals with direct gaps over 1.2 eV, it missed the refractive index measured below the gap by 3% on average."}, "notes": ["In a magnet one shift for all transitions is crude, and those within an ion's own shell, which colour many such crystals, are missing.", "The onsets share the error of HSE06's gap. In our tests on 44 magnetic insulators of 3d metals, HSE06 missed the measured gap, mostly an edge of absorption, by 0.7 eV on average, and was usually too wide.", "The remaining notes are on the crystal's structure and ground state.", "In our tests on oxides, the gap in r²SCAN with a U missed measured ones by 0.5 eV on average, and was about as often too wide as too narrow.", "r²SCAN+U can choose the wrong magnetic order, or give one to a crystal that really has none."], "caution": "The crystal's structure or ground state is in some doubt; see the notes after the results.", "structure": {"cell": {"a": 4.504, "b": 5.512, "c": 4.796, "beta": 90.55}, "sites": [["Fe", "2e", 0, 0.1818, 0.25], ["V", "2f", 0.5, 0.6808, 0.25], ["O", "4g", 0.242, 0.124, 0.597], ["O", "4g", 0.28, 0.389, 0.0636]], "relaxed_in": "r²SCAN+U (U = 2.5 eV on Fe and 1 eV on V)", "starting_structure": "a calculated one from the Open Quantum Materials Database"}, "values": {"refractive_index_at_long_wavelengths": 2.68, "electronic_permittivity": 7.19, "refractive_index_at_589_nm": 2.94, "refractive_index_at_589_nm_by_polarisation": {"along b": 2.71, "nearly perpendicular to the ab plane": 2.94, "at 10° from a": 3.14}, "birefringence_at_long_wavelengths": 0.307, "birefringence_at_589_nm": 0.429, "abbe_number": 7.3, "onset_of_direct_absorption_at_1_per_μm_eV": 3.01, "onset_above_band_gap_eV": 0.21, "onset_of_direct_absorption_at_10_per_μm_eV": 3.05, "direct_absorption_at_589_nm_per_μm": 0, "efficiency_of_an_ideal_solar_cell_0.5_μm_thick_by_direct_absorption_percent": 4.2}, "ground_state": {"method": "r²SCAN+U", "program": "dft", "energy_above_hull_meV_per_atom": 31, "magnetic_order": "antiferromagnetic"}, "notes_on_the_results": {"notes": ["Every transition is moved up by 0.96 eV, which makes the least direct gap 3.01 eV, as in HSE06. The band gap in HSE06 is 2.80 eV, and without phonons nothing is absorbed between the two.", "The transition across r²SCAN+U's least direct gap is weak: its Kane energy 2|p|²/m is 0.33 eV, as a mean over polarisations. No transition at that point up to 3.0 eV higher has a mean Kane energy of 1 eV. But absorption is strong just above that gap, so the transition across the least direct gap doesn't describe the edge.", "The polarisations' onsets lie close together: their spread, from where one reaches 1 per μm to where all do, is 0.02 eV.", "Up to 10 eV, the mean ε₂, smoothed, has peaks of 12 at 4.1 eV and 6.3 at 6.9 eV.", "Sunlight (AM1.5G) offers 3.1 mA/cm² above the band gap of 2.80 eV, of which a film 500 nm thick on a mirror, with no reflection at its front, absorbs 1.8 by direct transitions. With only the radiative loss of a perfect absorber with that gap, a film's efficiency would be 4.2%.", "The remaining notes are on the crystal's structure and ground state.", "Another structure of this formula, a measured one (COD 1525160) in space group P-1, lies 30 meV per atom below the crystal."]}, "run_times": {"this_property": ["HSE06 single point with band energies (24 atoms, 36 k-points, bands at 13 k-points, spin-polarised): 86 s on 16 vCPUs (AMD EPYC).", "r²SCAN+U single point with independent-particle optics, 2 runs (24 atoms, 168 k-points, spin-polarised): 29 s (1 k-point for the optics, 72 empty bands) and 18 min (99 empty bands) on 16 vCPUs (AMD EPYC).", "Together these used 5.4 vCPU-hours."]}}